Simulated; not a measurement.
{"formula": "WRhPt3", "space_group": "C2/c", "property": "optical response and colour of a metal", "method": {"name": "r²SCAN", "program": "dft", "known_error": "In our tests on 21 metals, its reflectance near 633 nm missed the measured one by 4 percentage points in the median, but by 19 to 28 in copper, TiN and AuAl₂, and in an earlier test by 38 in VN."}, "notes": ["The spectrum is that of independent particles, without local fields or spin–orbit coupling. The free electrons' damping isn't calculated, but taken as 0.1 eV. The transitions between bands are smeared by 0.1 eV, and their lifetimes, which would smooth peaks and dips, are left out.", "A reflectance is a flat surface's at normal incidence, and the colour is that of its mirror reflection in daylight. They and ε are means over polarisations. The film is free-standing and has that mean ε, and the sunlight is AM1.5G. The sphere is far smaller than the wavelength, and a value for a range is a mean over photon energy.", "The lowest plasmon is taken as the first energy at which ε₁ rises through zero with an ε₂ under 2, or under 5 if that zero is sharp."], "structure": {"cell": {"a": 4.793, "b": 13.86, "c": 4.782, "beta": 109.96}, "sites": [["W", "4e", 0, 0.1494, 0.25], ["Rh", "4e", 0, 0.344, 0.25], ["Pt", "4e", 0, 0.5544, 0.25], ["Pt", "4e", 0, 0.7507, 0.25], ["Pt", "4e", 0, 0.9481, 0.25]], "relaxed_in": "r²SCAN", "starting_structure": "a calculated one from the Alexandria database"}, "values": {"unscreened_plasma_energy_of_free_electrons_eV": 3.41, "least_unscreened_plasma_energy_over_polarisations_eV": 2.71, "polarisation_of_plasmon_and_onset": "in the direction in which the crystal conducts best", "lowest_plasmon_eV": null, "interband_onset_eV": null, "reflectance_percent": {"450 nm": 67, "550 nm": 68, "633 nm": 67, "650 nm": 66}, "permittivity_at_633_nm": {"ε1": 1.9, "ε2": 49}, "interband_ε2": {"0.5 eV": 120, "0.75 eV": 76, "1 eV": 60, "1.25 eV": 47, "1.5 eV": 41, "2 eV": 48, "3 eV": 24, "5 eV": 7.9}, "colour_CIELAB": {"L*": 86, "a*": -1, "b*": 0, "C*": 1}, "sunlight_absorbed_by_an_opaque_piece_percent": 33, "daylight_through_a_10_nm_film_percent": 8, "width_of_hyperbolic_range_eV": 0.0, "absorption_of_a_small_sphere_in_water_um2_per_um3": {"400 to 700 nm": 7.4, "700 to 1350 nm": 2.9}, "mean_interband_ε2_from_800_to_2500_nm": 63}, "ground_state": {"method": "r²SCAN", "program": "dft", "energy_above_hull_meV_per_atom": 34, "magnetic_order": "none"}, "notes_on_the_results": {"notes": ["The free electrons' plasma energy is 3.41 eV (3.8 at 46° from c, 3.7 at 26° from a and 2.7 along b). The plasmon is given for light polarised in the direction in which the crystal conducts best. That polarisation's ε₁ first rises through zero at 1.41 eV, but with an ε₂ of 41 that is too damped to count as a plasmon. That polarisation has no plasmon up to 24 eV.", "For light polarised in the direction in which the crystal conducts best, the ε₂ of the transitions between bands is already over 1 at 0.3 eV, the lowest energy that is looked at, so no onset is given.", "At 633 nm, by axis, ε is −5.0 + 46i at 33° from c, 5.0 + 49i at 13° from a and 5.8 + 51i along b. Depending on the polarisation, the reflectance runs from 66 to 68%, a contrast of 2 points.", "The absorption of a small sphere of it in water has no strong, clear peak between 0.5 and 5 eV, but rises to 59 μm² per μm³ by 5 eV. The sphere's plasmon needs ε₁ near −3.5 and a small ε₂.", "From 0.44 eV to 1.44 eV, ε₁ is negative for one polarisation and positive for another, and that is the widest of several such stretches. But to count as hyperbolic it has to be larger in size than ε₂ in both, and no such range is 0.05 eV wide. Within that stretch it comes nearest at 0.85 eV, where ε is −24 + 76i at 45° from c and 22 + 68i along b."]}, "run_times": {"this_property": ["r²SCAN single point with independent-particle optics (10 atoms, 450 k-points, 183 bands, k·p interpolation between the k-points): 73 s on 16 vCPUs (AMD EPYC)."]}}